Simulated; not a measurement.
{"formula": "Ce2PbAt2", "space_group": "P-3m1", "property": "Bader charges", "method": {"name": "r²SCAN+rVV10, with Bader's analysis of the density", "program": "our DFT code", "known_error": "In our tests on over 100 crystals, our DFT code's and VASP's mean charges of an element differed by 0.01 e in the median, and by about 0.3 e at most, in perchlorates, where our DFT code's match a calculation with all the electrons."}, "notes": ["A Bader charge is not an oxidation state: in a salt it's usually smaller, and in an alloy it also counts how the atoms share the space.", "Our own script averages the atoms' charges, and gives any maximum of the density on a bond between two like atoms of a non-metal or metalloid to those atoms.", "The values leave out spin–orbit coupling.", "The remaining notes are on the crystal's structure and ground state.", "Nearly all the compounds of At from which the hull is built are copies of like elements' compounds, so a missing competing phase is likelier than usual.", "r²SCAN leaves the 4f electron of trivalent Ce at the Fermi level, which can make an insulator a metal. A partly filled 4f shell has several states in r²SCAN, and a calculation can end in one that is up to 0.1 eV per atom above the lowest. Spin–orbit coupling, left out unless a result names it, is strong in At. In our r²SCAN tests it raised four astatides' formation energies by 0.2 eV per At atom, lowered KAtF₄'s by as much, and narrowed the astatides' gaps by up to 0.9 eV.", "The ground state's band edges weren't searched for again with spin–orbit coupling, so its gap with that may be too wide. The ground state's two gaps alone don't show whether spin–orbit coupling has inverted the bands.", "Beside the open 4f shell of trivalent Ce, Eu or Yb, the gap in r²SCAN+rVV10 usually opens at the 4f levels, and was 4 to 8 times too narrow in our tests on five oxides.", "With spin–orbit coupling a gap in r²SCAN+rVV10 is usually too narrow, unless the bands are inverted, so it needn't be nearer the real one than the gap without.", "r²SCAN+rVV10 can choose the wrong magnetic order, or give one to a crystal that really has none."], "caution": "The crystal's structure or ground state is in some doubt; see the notes after the results.", "values": {"mean_charges_e": {"Ce": 1.55, "Pb": -1.78, "At": -0.66}, "mean_basin_volumes_Å3": {"Ce": 24.6, "Pb": 45.9, "At": 54.6}}, "structure": {"cell": {"a": 4.618, "c": 11.118}, "sites": [["Ce", "2d", "1/3", "2/3", 0.1605], ["Pb", "1a", 0, 0, 0], ["At", "2d", "1/3", "2/3", 0.6537]], "relaxed_in": "r²SCAN+rVV10", "starting_structure": "a guess, made by putting other elements into another crystal's structure, with its cell estimated from like compounds, by learned potentials and a fit to DFT's volumes"}, "ground_state": {"method": "r²SCAN+rVV10", "program": "our DFT code", "energy_above_hull_meV_per_atom": 0, "magnetic_order": "antiferromagnetic", "kind_of_order_is_decided_in_this_method": false}, "notes_on_the_results": {"notes": ["The remaining notes are on the crystal's structure and ground state.", "One compound that might be among its lowest competing phases, Ce₃PbAt₃ (structure by analogy, space group I4_132, with 28 atoms in its primitive cell), went uncalculated, so the energy above the hull may be too low.", "The magnetic order is undecided, since the states that were compared may fill their orbitals differently."]}, "run_times": {"this_property": ["Our DFT code, r²SCAN+rVV10 single point with Bader charges (20 atoms, 144 k-points, spin-polarised): 8.8 min on 16 vCPUs (Intel Xeon)."]}}